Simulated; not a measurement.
{"formula": "C6H6O5S", "space_group": "P2_1/c", "property": "orbital make-up of the electronic states", "method": {"name": "r²SCAN+rVV10, with Löwdin's projections of the states", "program": "our DFT code", "known_error": "In our tests on 61 crystals, our DFT code and VASP agreed within 0.05 eV on a centre and 1 point on a share nine times in ten, but another choice of orbitals often changes a share by 10 to 60% of itself, and typically moves a centre by 0.1 eV, or by 0.3 for an early metal's d and 0.7 for a metal's p."}, "notes": ["Our DFT code projects the states on free atoms' orbitals, made orthogonal by Löwdin's method, and our own script averages over energy, so counts and shares are approximate.", "A shell's centre is the mean energy of the middle 80% of its filled states, over all its element's atoms, and its marks are the means around their 10% and 90% points. Its count includes its share of the bonds, so a formally empty shell has one too.", "Energies are from the valence-band top, and states are counted down to −12 eV. A shell may have gaps between its marks, so its centre is a mean and needn't be a level. Weight in a distant band can pull a mark far out, and the centre too.", "The shares of the highest filled and the lowest empty state are means over any states that are degenerate with them. Those within 0.3 eV can differ, since a flatter band nearby can outweigh that state.", "The rest of the states lies in shells that aren't named, such as most elements' outer s, or in no orbital, as between the atoms.", "The remaining notes are on the crystal's structure and ground state.", "In a crystal of molecules, the gap in r²SCAN+rVV10 was typically 35 to 45% narrower than by G₀W₀ in our tests."], "caution": "Some of these results are doubtful; see the notes after them.", "structure": {"cell": {"a": 5.626, "b": 17.635, "c": 9.3, "beta": 126.53}, "sites": [["C", "4e", 0.0266, 0.0278, 0.2733], ["C", "4e", 0.2073, 0.0072, 0.7231], ["C", "4e", 0.2622, 0.0812, 0.7521], ["C", "4e", 0.2752, 0.1402, 0.0155], ["C", "4e", 0.397, 0.6953, 0.188], ["C", "4e", 0.4377, 0.199, 0.1167], ["H", "4e", 0.1008, 0.7434, -0.0308], ["H", "4e", 0.2717, 0.1149, 0.3471], ["H", "4e", 0.2501, 0.0875, 0.0658], ["H", "4e", 0.3292, 0.5278, 0.1916], ["H", "4e", 0.4287, 0.1101, 0.7479], ["H", "4e", 0.4483, 0.2509, 0.0581], ["O", "4e", 0.0987, 0.0969, 0.3425], ["O", "4e", 0.115, 0.2224, 0.7353], ["O", "4e", 0.1417, 0.5048, 0.7129], ["O", "4e", 0.2222, 0.7534, 0.1028], ["O", "4e", 0.4165, 0.6424, 0.1087], ["S", "4e", 0.0485, 0.1466, 0.7797]], "relaxed_in": "r²SCAN+rVV10", "starting_structure": "a measured one from the Crystallography Open Database"}, "values": {"filled_shells": {"C 2p": {"electrons_per_atom": 2.5, "centre_eV": -5.07, "lower_mark_eV": -9.2, "upper_mark_eV": -1.3}, "H 1s": {"electrons_per_atom": 0.6, "centre_eV": -6.5, "lower_mark_eV": -10.2, "upper_mark_eV": -3.5}, "O 2p": {"electrons_per_atom": 4.7, "centre_eV": -3.75, "lower_mark_eV": -8.1, "upper_mark_eV": -1.0}, "S 3p": {"electrons_per_atom": 2.7, "centre_eV": -4.98, "lower_mark_eV": -8.8, "upper_mark_eV": -0.5}}, "shares_within_0.3_eV_of_the_valence_band_top_percent": {"O 2p": 52, "S 3p": 18, "C 2p": 18, "H 1s": 3, "the rest": 9}, "shares_within_0.3_eV_of_the_conduction_band_bottom_percent": {"C 2p": 73, "O 2p": 17, "S 3p": 2, "H 1s": 1, "the rest": 6}, "shares_of_the_highest_filled_state_percent": {"O 2p": 53, "S 3p": 18, "C 2p": 17, "H 1s": 3, "the rest": 9}, "shares_of_the_lowest_empty_state_percent": {"C 2p": 74, "O 2p": 17, "S 3p": 2, "the rest": 7}}, "ground_state": {"method": "r²SCAN+rVV10", "program": "our DFT code", "energy_above_hull_meV_per_atom": 269, "magnetic_order": "none"}, "notes_on_the_results": {"notes": ["What a shell has below the lowest energy that is counted, as in the 2s bands of N, O and F, is left out, so its count can be short. That limit may run through a band here, so the marks and centres of H 1s may depend on it.", "The remaining notes are on the crystal's structure and ground state.", "Its volume ends 6% smaller than in the measured structure from which it began. The calculation leaves out thermal and zero-point expansion."]}, "run_times": {"this_property": ["Our DFT code, r²SCAN+rVV10 single point with density of states (72 atoms, 60 k-points, 320-point k-mesh for the density of states): 7.2 min on 16 vCPUs (Intel Xeon)."]}}